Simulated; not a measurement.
{"formula": "Rb3K2CuSb2", "space_group": "R-3m", "property": "Bader charges", "method": {"name": "r²SCAN+rVV10, with Bader's analysis of the density", "program": "our DFT code", "known_error": "In our tests on over 100 crystals, our DFT code's and VASP's mean charges of an element differed by 0.01 e in the median, and by about 0.3 e at most, in perchlorates, where our DFT code's match a calculation with all the electrons."}, "notes": ["A Bader charge is not an oxidation state: in a salt it's usually smaller, and in an alloy it also counts how the atoms share the space.", "Our own script averages the atoms' charges, and gives any maximum of the density on a bond between two like atoms of a non-metal or metalloid to those atoms.", "The values leave out spin–orbit coupling.", "The remaining notes are on the crystal's structure and ground state.", "The gap in r²SCAN+rVV10 is typically 20 to 30% too narrow, by our tests.", "With spin–orbit coupling a gap in r²SCAN+rVV10 is usually too narrow, so it needn't be nearer the real one than the gap without."], "structure": {"cell": {"a": 6.015, "c": 28.089}, "sites": [["Rb", "3a", 0, 0, 0], ["Rb", "6c", 0, 0, 0.1398], ["K", "6c", 0, 0, 0.2843], ["Cu", "3b", 0, 0, 0.5], ["Sb", "6c", 0, 0, 0.4117]], "relaxed_in": "r²SCAN+rVV10", "starting_structure": "a calculated one from the Open Quantum Materials Database"}, "values": {"mean_charges_e": {"Rb": 0.71, "K": 0.72, "Cu": -0.36, "Sb": -1.59}, "mean_basin_volumes_Å3": {"Rb": 31.5, "K": 24.1, "Cu": 26.2, "Sb": 62.2}}, "ground_state": {"method": "r²SCAN+rVV10", "program": "our DFT code", "energy_above_hull_meV_per_atom": 0, "magnetic_order": "none"}, "run_times": {"this_property": ["Our DFT code, r²SCAN+rVV10 single point with Bader charges (8 atoms, 196 k-points): 40 s on 4 vCPUs (Intel Xeon)."]}}